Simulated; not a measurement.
{"formula": "V5S4", "space_group": "I4/m", "property": "surface energy and work function", "of": {"face": "(1 0 0)", "termination": "S, with V at 0.65 Å beneath it as cut"}, "method": {"name": "r²SCAN on a slab", "program": "dft", "known_error": "In our r²SCAN tests on four faces of Fe and Ni, work functions were 0.25 to 1.0 eV too low, and Fe's mean surface energy matched measurement; other magnets' are untested."}, "notes": ["The surface stress is rough: in our test on one face of a metal, it went from 0.8 to 1.9 N/m with the mesh and the thickness.", "The moments are sizes, for each element's outermost atoms, however deep those lie. Each is within a sphere whose radius is about 0.4 of its atom's shortest bond, so a change in that bond at the face changes the value by that alone.", "The cut isn't flat, but goes round some atoms.", "The cut breaks 13.6 V–S (2.37 Å) and 13.6 V–V (3.01 Å) bonds per nm², for the two new faces together.", "The slab is bare and stoichiometric. A learned potential (PET-OMat) chose its cut and starting positions, from which r²SCAN relaxed it. A reconstruction may have been missed, and no other thickness was tried.", "The remaining notes are on the crystal's structure and ground state.", "r²SCAN can give a metal moments that are too large, or that the real one lacks, and can choose the wrong order."], "caution": "Some of these results are doubtful; see the notes after them.", "structure": {"cell": {"a": 9.061, "c": 3.248}, "sites": [["V", "2a", 0, 0, 0], ["V", "8h", 0.3017, 0.3798, 0], ["S", "8h", 0.0641, 0.2697, 0]], "relaxed_in": "r²SCAN", "starting_structure": "a measured one from the Crystallography Open Database", "slab": {"atoms": 36, "thickness_A": 18.1, "surface_cell": {"a": 3.25, "b": 9.06, "gamma": 90.0}}}, "values": {"surface_energy_J_per_m2": 1.11, "work_function_eV": 3.83, "tensile_surface_stress_averaged_over_directions_N_per_m": -1.2, "outer_atoms_move_out_from_slab_middle_A": {"S": 0.1}, "moment_within_spheres_of_topmost_atoms_μB": {"V": 1.97}, "their_moment_within_spheres_in_the_crystal_μB": {"V": 1.36}}, "ground_state": {"method": "r²SCAN", "program": "dft", "energy_above_hull_meV_per_atom": 96, "magnetic_order": "antiferromagnetic"}, "notes_on_the_results": {"notes": ["The slab was started in the crystal's magnetic order, and no other was tried, but the spins of some V atoms near a face turned over."]}, "run_times": {"this_property": ["The learned potential PET-OMat, first guess at the structure, which DFT may not use (18 atoms): 10 s on 4 vCPUs (Intel Xeon).", "The learned potential PET-OMat, screening and relaxations of candidate slabs, 4 runs: from 62 s (at most 141 atoms, 3 faces) to 2.1 min (at most 96 atoms, 11 faces) on 16 vCPUs, summing to 6.1 min.", "r²SCAN relaxation in a fixed cell (36 atoms, 36 k-points, spin-polarised, cell with vacuum, 3 steps): 3.8 min on 16 vCPUs (AMD EPYC).", "r²SCAN relaxation in a fixed cell (36 atoms, 48 k-points, spin-polarised, cell with vacuum, 10 steps): 44 min on 32 vCPUs (AMD EPYC).", "r²SCAN single point, 4 runs (spin-polarised): from 52 s (18 atoms, 935 k-points) to 14 min (36 atoms, 102 k-points, cell with vacuum) on 16 vCPUs (AMD EPYC), summing to 21 min.", "r²SCAN relaxation in a fixed cell, with its SCF unconverged (36 atoms, 48 k-points, spin-polarised, cell with vacuum): 36 min on 16 vCPUs (AMD EPYC).", "r²SCAN relaxation in a fixed cell, with its SCF unconverged, 2 runs (72 atoms, 24 k-points, spin-polarised, cell with vacuum): 54 min to 1.8 h each on 32 vCPUs.", "r²SCAN relaxation in a fixed cell, out of memory (72 atoms, 24 k-points, spin-polarised, cell with vacuum): 6 s on 32 vCPUs (Intel Xeon).", "Together these used 129 vCPU-hours.", "These runs were for 3 cuts of its faces together."]}}